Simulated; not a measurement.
{"formula": "Mg2TiRh4Ga", "space_group": "P4/mmm", "property": "Bader charges", "method": {"name": "r²SCAN, with Bader's analysis of the density", "program": "our DFT code", "known_error": "In our tests on over 100 crystals, our DFT code's and VASP's mean charges of an element differed by 0.01 e in the median, and by about 0.3 e at most, in perchlorates, where our DFT code's match a calculation with all the electrons."}, "notes": ["A Bader charge is not an oxidation state: in a salt it's usually smaller, and in an alloy it also counts how the atoms share the space.", "Our own script averages the atoms' charges, and gives any maximum of the density on a bond between two like atoms of a non-metal or metalloid to those atoms.", "Electrons between the atoms, as in an electride, count as an atom's unless the density has a maximum there."], "values": {"mean_charges_e": {"Mg": 1.6, "Ti": 1.52, "Rh": -1.28, "Ga": 0.41}, "mean_basin_volumes_Å3": {"Mg": 4.9, "Ti": 9.3, "Rh": 20.5, "Ga": 12.5}}, "structure": {"cell": {"a": 4.302, "c": 6.122}, "sites": [["Mg", "1a", 0, 0, 0], ["Mg", "1d", 0.5, 0.5, 0.5], ["Ti", "1b", 0, 0, 0.5], ["Rh", "4i", 0, 0.5, 0.2487], ["Ga", "1c", 0.5, 0.5, 0]], "relaxed_in": "r²SCAN", "starting_structure": "a calculated one from the Open Quantum Materials Database"}, "ground_state": {"method": "r²SCAN", "program": "our DFT code", "energy_above_hull_meV_per_atom": 0, "magnetic_order": "none"}, "run_times": {"this_property": ["Our DFT code, r²SCAN single point with Bader charges (8 atoms, 768 k-points): 13 s on 4 vCPUs (AMD EPYC)."]}}